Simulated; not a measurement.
{"formula": "C13H22O", "space_group": "P-1", "property": "effective masses", "method": {"name": "r²SCAN+rVV10 without spin–orbit coupling or phonons, as the bare bands' conductivity masses, averaged over each edge's carriers at 300 K", "program": "The DFT code and BoltzTraP2 26.3.1"}, "notes": ["A carrier's mass is the harmonic mean over directions.", "The distance to the next band is the least at one k-point, among the states within 0.1 eV of the edge.", "A density-of-states mass gives the effective density of states at 300 K, and can lie under the conductivity mass where a band isn't parabolic.", "Values are capped at 50 mₑ. A heavier mass is only rough, and the interpolation's noise can make it far too light.", "Coordinates of k are in the reciprocal axes of the conventional cell.", "The remaining notes are on the crystal's structure and ground state.", "In a crystal of molecules, the gap in r²SCAN+rVV10 was typically 35 to 45% narrower than by G₀W₀ in our tests."], "values": {"electron_mass_mₑ": 6.6, "electron_masses_by_direction_mₑ": {"at 8° from b": 4.4, "at 15° from [10−1]": 6.9, "at 25° from a": 12}, "electron_density_of_states_mass_mₑ": 5.9, "effective_density_of_conduction_states_at_300_K_per_cm3": 3.6e+20, "conduction_bottom_at": "zone-boundary point k = (0, 0, 0.5)", "distance_to_the_next_conduction_band_eV": 0.0, "hole_mass_mₑ": "over 50", "hole_masses_by_direction_mₑ": {"at 6° from a": 23, "at 13° from [1−1−1]": "over 50", "at 13° from the normal to the ac plane": "over 50"}, "hole_density_of_states_mass_mₑ": 20, "effective_density_of_valence_states_at_300_K_per_cm3": 2.2e+21, "valence_top_at": "Γ", "distance_to_the_next_valence_band_eV": 0.01}, "structure": {"cell": {"a": 6.238, "b": 7.063, "c": 13.783, "alpha": 80.99, "beta": 80.47, "gamma": 82.22}, "sites": [["C", "2i", 0.0096, 0.2621, 0.4338], ["C", "2i", 0.0206, 0.3145, 0.2136], ["C", "2i", 0.0463, 0.6912, 0.1709], ["C", "2i", 0.0655, 0.2626, 0.9229], ["C", "2i", 0.1354, 0.4808, 0.1768], ["C", "2i", 0.1248, 0.2716, 0.7386], ["C", "2i", 0.212, 0.2969, 0.2613], ["C", "2i", 0.228, 0.8199, 0.163], ["C", "2i", 0.235, 0.2542, 0.3698], ["C", "2i", 0.3654, 0.3834, 0.1753], ["C", "2i", 0.3748, 0.392, 0.3993], ["C", "2i", 0.3508, 0.0474, 0.3844], ["C", "2i", 0.4734, 0.2661, 0.094], ["H", "2i", 0.0281, 0.2168, 0.5118], ["H", "2i", 0.0925, 0.8335, 0.5877], ["H", "2i", 0.0498, 0.7129, 0.0101], ["H", "2i", 0.0763, 0.5922, 0.5731], ["H", "2i", 0.05, 0.3005, 0.6707], ["H", "2i", 0.1352, 0.1113, 0.9314], ["H", "2i", 0.156, 0.9698, 0.161], ["H", "2i", 0.1974, 0.353, 0.917], ["H", "2i", 0.1936, 0.1203, 0.7474], ["H", "2i", 0.2569, 0.3627, 0.7298], ["H", "2i", 0.3158, 0.7845, 0.227], ["H", "2i", 0.302, 0.542, 0.3865], ["H", "2i", 0.2581, 0.9467, 0.3608], ["H", "2i", 0.3469, 0.807, 0.0961], ["H", "2i", 0.3529, 0.1991, 0.0659], ["H", "2i", 0.363, 0.0027, 0.463], ["H", "2i", 0.387, 0.3564, 0.4785], ["H", "2i", 0.4043, 0.8454, 0.8781], ["H", "2i", 0.4782, 0.4682, 0.1971], ["H", "2i", 0.54, 0.3791, 0.3579], ["H", "2i", 0.5575, 0.3581, 0.0323], ["H", "2i", 0.515, 0.0394, 0.3419], ["O", "2i", 0.1606, 0.7401, 0.776]], "relaxed_in": "r²SCAN+rVV10", "starting_structure": "a measured one from the Crystallography Open Database"}, "ground_state": {"method": "r²SCAN+rVV10", "program": "dft", "energy_above_hull_meV_per_atom": 133, "magnetic_order": "none"}, "notes_on_the_results": {"notes": ["The valence band comes within 0.02 eV of its top at the zone-boundary point k = (0, 0, 0.5) too.", "Holes, whose edge lies at Γ: 23.4 mₑ at 6° from a, 200 at 13° from [1−1−1] and 210 at 13° from the normal to the ac plane, with a harmonic mean of 57. Their band comes within 0.02 eV of that edge at the zone-boundary point k = (0, 0, 0.5), where the gap counts as direct. Their density-of-states mass, with all bands and valleys, is 19.6 mₑ. At the edge's own wavevector, the next band lies 0.02 eV lower. Among the states within 0.1 eV of the edge, that vertical distance falls to about 0.01 eV.", "The remaining notes are on the crystal's structure and ground state.", "Its volume ends 8% smaller than in the measured structure from which it began. The calculation leaves out thermal and zero-point expansion."], "on_the_method": {"known_error": "We have no test on crystals of molecules or on bands as narrow as its electrons' and holes', whose masses depend strongly on the functional, and whose real carriers often hop as small polarons."}}, "run_times": {"this_property": ["r²SCAN+rVV10 single point with band energies, 5 runs (72 atoms, 24 k-points): from 19 s (bands at 14 k-points) to 95 s (bands at 320 k-points) on 16 vCPUs (Intel Xeon), summing to 5.1 min.", "BoltzTraP2, band interpolation and Boltzmann transport (72 atoms, 9 bands, 324 irreducible k-points): 4 s on 4 vCPUs (AMD EPYC).", "Together these used 82 vCPU-minutes."]}}